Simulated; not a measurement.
{"formula": "ScPd2In", "space_group": "Fm-3m", "property": "surface energy and work function", "of": {"face": "(1 1 1)", "terminations": ["Pd, with In at 0.94 Å beneath it as cut", "Sc, with Pd at 0.94 Å beneath it as cut"]}, "method": {"name": "r²SCAN on a slab", "program": "dft", "known_error": "In our r²SCAN tests, work functions were 0.2 eV too low on average and up to 0.7 (37 faces of 16 crystals), and five elements' mean surface energies within 21% of measurement; compounds' are untested."}, "notes": ["The surface stress is rough: in our test on one face of a metal, it went from 0.8 to 1.9 N/m with the mesh and the thickness.", "The cut breaks 21.7 Sc–Pd (2.83 Å), 16.2 Pd–Pd (3.27 Å), 16.2 Sc–In (3.27 Å) and 10.8 Pd–In (2.83 Å) bonds per nm², for the two new faces together.", "The slab's two sides differ, so its energy and stress are their means, and any pair of numbers is in the order of the terminations.", "The slab is bare and stoichiometric. A learned potential (PET-OMat) chose its cut and starting positions, from which r²SCAN relaxed it, with its middle held. A reconstruction may have been missed, and no other thickness was tried."], "values": {"mean_surface_energy_J_per_m2": 1.46, "work_function_eV": [4.22, 2.79], "mean_tensile_surface_stress_averaged_over_directions_N_per_m": 1.3, "outer_atoms_move_out_from_slab_middle_A": [{"Pd": -0.38}, {"Sc": -0.17}]}, "structure": {"cell": {"a": 6.531}, "sites": [["Sc", "4a", 0, 0, 0], ["Pd", "8c", 0.25, 0.25, 0.25], ["In", "4b", 0.5, 0.5, 0.5]], "relaxed_in": "r²SCAN", "starting_structure": "a calculated one from the Materials Project", "slab": {"atoms": 16, "thickness_A": 15.1, "surface_cell": {"a": 4.62, "b": 4.62, "gamma": 120.0}}}, "ground_state": {"method": "r²SCAN", "program": "dft", "energy_above_hull_meV_per_atom": 0, "magnetic_order": "none"}, "notes_on_the_results": {"notes": ["Another cut of this face gives 1.48 J/m², as the mean of its two sides.", "Another cut of this face gives 1.57 J/m²."]}, "run_times": {"this_property": ["The learned potential PET-OMat, first guess at the structure, which DFT may not use (4 atoms): 10 s on 4 vCPUs (AMD EPYC).", "The learned potential PET-OMat, screening and relaxations of candidate slabs, 3 runs (at most 112 atoms): from 20 s (1 face) to 63 s (8 faces) on 16 vCPUs (AMD EPYC), summing to 1.9 min.", "r²SCAN relaxation in a fixed cell, 6 runs (cell with vacuum): from 18 s (16 atoms, 64 k-points, 5 steps) to 1.7 min (32 atoms, 40 k-points, 5 steps) on 16 vCPUs (AMD EPYC), summing to 4.8 min.", "r²SCAN single point, 6 runs: from 19 s (20 atoms, 144 k-points, cell with vacuum) to 73 s (32 atoms, 84 k-points, cell with vacuum) on 16 vCPUs (AMD EPYC), summing to 4.7 min.", "r²SCAN single point, 5 runs: from 27 s (4 atoms, 2,592 k-points) to 66 s (4 atoms, 3,132 k-points) on 4 vCPUs (AMD EPYC), summing to 3.5 min.", "Together these used 3.3 vCPU-hours.", "These runs were for 6 cuts of its faces together."]}}